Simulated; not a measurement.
{"material": "monolayer BiOI on NbN(100)", "family": "contacts to monolayer semiconductors", "design": {"channel": "BiOI", "contact": "NbN", "face": null}, "system": "monolayer BiOI on NbN(100)", "channel": "BiOI", "contact": "NbN", "contact_structure": "rock salt", "contact_face": "(100)", "method": "One unstrained sheet on a slab of the contact, relaxed in r²SCAN+rVV10 by our DFT code, with 0.1 eV of Gaussian smearing, from a structure that the learned potential PET-MAD had chosen and relaxed. The Fermi level and the electrostatic potential are from r²SCAN+rVV10 single points in our DFT code. The work of separation is from r²SCAN+rVV10 single points on the whole and its two parts, in our DFT code. The free sheet's HSE06 band edges, from our DFT code, with spin–orbit shifts from HSE06 runs with and without the coupling in our DFT code, are placed by the electrostatic potential at the sheet's innermost atoms. The values are the cells' weighted mean. The check against measurements used spin–orbit shifts from r²SCAN+rVV10 in VASP, and wasn't repeated with the shifts that are used here.", "check_against_measurements": {"summary": "Against published spectra of 18 monolayers on clean conductors (such as those of Bruix et al.), hole barriers were 0.20 eV off (root mean square, and 0.64 at worst), and the change from one channel to another 0.13 eV off, while three monolayer transistors' electron barriers (Xing et al. and Liu et al.) were 0.16 to 0.63 eV under the calculated ones. The change from one contact to another is much less sure: in those spectra it was 0.23 eV off, no better than predicting no change (0.20), and in devices, mostly of thicker flakes that were calculated as one sheet, it was 0.34 eV off against 0.42, a gain that rests on one laboratory's series, with only 5 of 14 large calculated changes measured at half their size or more. One more measured contact gave no result, as its relaxation didn't settle. A later comparison, with one spectrum each of MoSSe, WSSe, PtTe₂, phosphorene, arsenene and PbI₂ (such as that of Sakano et al.), was worse: their hole barriers were 0.38 eV off (0.73 for phosphorene), and a change of channel 0.41 eV, against 0.73 for predicting none. Beyond those, only the dichalcogenides of Mo and W, PtSe₂, InSe and GaSe were compared. The other properties, the metallic compounds and most of the other contacts weren't.", "properties": {"electron barrier": {"bar": "missed, with an error of 0.23 eV in a change of contact in spectra, against 0.20 for predicting no change, though it met the bar in devices and, over all the spectra, for a change of channel", "least_change_taken_as_resolved": "0.45 eV"}, "hole barrier": {"bar": "missed, with an error of 0.23 eV in a change of contact in spectra, against 0.20 for predicting no change, though it met the bar in devices and, over all the spectra, for a change of channel", "least_change_taken_as_resolved": "0.45 eV"}}, "failed": {"a barrier's change between two contacts, against spectra": "an error in a change of 0.23 eV, against a bar of 0.40 and 0.20 for predicting no change, though it beat that against devices"}}, "limits": "This is an ideal, clean and static contact to an undoped sheet, unlike a metal that is evaporated straight onto one. The free sheet's edges are moved rigidly, which leaves out the contact's screening of the gap and the mixing of their states. Barriers read from transistors can be far lower. Only pure Fe, Co and Ni have spin, and no charge density wave is looked for, though a contact's free top layer can relax into one. The sheet can shift one thin slab's work function by up to about 0.3 eV.", "caution": "Some of these results are doubtful; see the notes after them.", "definitions": "The electron barrier is the sheet's conduction edge less the Fermi level, and the hole barrier the Fermi level less its valence edge. The spacing is between the two facing planes of atoms. The work of separation parts the two without letting either relax.", "free_sheet": {"structure": "matlockite type", "lattice_A": [3.984, 3.984], "ionisation_energy_eV": 6.767, "electron_affinity_eV": 4.824}, "values": {"electron_barrier_eV": -0.882, "hole_barrier_eV": 2.825, "work_function_of_slab_underside_eV": 3.237, "vacuum_level_change_on_adding_sheet_eV": 0.738, "rigid_work_of_separation_J_per_m2": 0.633, "spacing_between_outer_planes_A": 3.11}, "cells": [{"contact_thickness": "4 planes", "contact_strains": [0.0118, 0.0118], "area_A2": 79.38, "weight": 0.5, "values": {"electron_barrier_eV": -0.884, "hole_barrier_eV": 2.827, "work_function_of_slab_underside_eV": 3.196, "vacuum_level_change_on_adding_sheet_eV": 0.771, "rigid_work_of_separation_J_per_m2": 0.574, "spacing_between_outer_planes_A": 3.132}, "largest_force_eV_per_A": 0.039, "structure_from_learned_potential": {"cell_A": [[3.984, 7.969, 0.0], [-7.969, 3.984, 0.0], [0.0, 0.0, 30.229]], "symbols": ["Bi", "I", "Bi", "O", "O", "I", "Bi", "I", "Bi", "O", "O", "I", "Bi", "I", "Bi", "O", "O", "I", "Bi", "I", "Bi", "O", "O", "I", "Bi", "I", "Bi", "O", "O", "I", "Nb", "Nb", "Nb", "Nb", "Nb", "Nb", "Nb", "Nb", "N", "N", "N", "N", "N", "N", "N", "N", "Nb", "Nb", "Nb", "Nb", "Nb", "Nb", "Nb", "Nb", "N", "N", "N", "N", "N", "N", "N", "N", "Nb", "Nb", "Nb", "Nb", "Nb", "Nb", "Nb", "Nb", "N", "N", "N", "N", "N", "N", "N", "N", "Nb", "Nb", "Nb", "Nb", "Nb", "Nb", "Nb", "Nb", "N", "N", "N", "N", "N", "N", "N", "N"], "positions_A": [[-5.009, 9.982, 21.377], [-3.016, 11.964, 23.228], [-3.018, 11.969, 18.949], [-5.004, 11.979, 20.129], [-3.004, 9.974, 20.128], [-5.006, 9.98, 17.09], [-5.01, 13.97, 21.369], [-3.013, 15.954, 23.228], [-3.017, 15.96, 18.949], [-5.006, 15.962, 20.114], [-3.015, 13.962, 20.11], [-4.972, 14.053, 16.904], [-1.026, 5.994, 21.369], [0.974, 7.982, 23.227], [0.971, 7.989, 18.95], [-1.022, 7.985, 20.113], [0.96, 5.995, 20.127], [-1.122, 6.023, 16.892], [-1.02, 9.984, 21.37], [0.97, 11.967, 23.229], [0.966, 11.973, 18.926], [-1.024, 11.964, 20.114], [0.977, 9.976, 20.113], [-0.928, 9.935, 16.907], [-1.021, 13.963, 21.369], [0.967, 15.954, 23.228], [0.965, 15.958, 18.95], [-1.025, 15.945, 20.128], [0.963, 13.964, 20.112], [-1.06, 13.861, 16.904], [1.002, 6.968, 13.622], [1.968, 3.99, 13.621], [-3.01, 8.937, 13.62], [-1.885, 5.962, 13.667], [-1.008, 2.863, 13.666], [0.0, -0.033, 13.621], [-4.988, 5.086, 13.665], [-4.105, 1.991, 13.664], [0.988, 1.981, 13.861], [-6.018, 3.021, 13.85], [-2.995, 3.974, 13.843], [-2.041, 0.947, 13.851], [2.984, 5.962, 13.832], [-3.953, 6.997, 13.853], [-1.001, 7.961, 13.86], [0.026, 4.928, 13.856], [-1.992, 0.996, 11.704], [2.988, 5.977, 11.704], [-5.977, 2.988, 11.704], [-0.996, 7.969, 11.704], [0.0, 4.981, 11.704], [0.996, 1.992, 11.704], [-3.984, 6.973, 11.704], [-2.988, 3.984, 11.704], [1.992, 3.984, 11.488], [-4.981, 4.981, 11.488], [-1.992, 5.977, 11.488], [-0.996, 2.988, 11.488], [0.0, 0.0, 11.488], [-2.988, 8.965, 11.488], [-3.984, 1.992, 11.488], [0.996, 6.973, 11.488], [-0.996, 2.988, 9.187], [0.0, 0.0, 9.187], [-4.981, 4.981, 9.187], [-3.984, 1.992, 9.187], [0.996, 6.973, 9.187], [1.992, 3.984, 9.187], [-2.988, 8.965, 9.187], [-1.992, 5.977, 9.187], [2.988, 5.977, 9.397], [-3.984, 6.973, 9.397], [-0.996, 7.969, 9.397], [0.0, 4.981, 9.397], [0.996, 1.992, 9.397], [-5.977, 2.988, 9.397], [-2.988, 3.984, 9.397], [-1.992, 0.996, 9.397], [0.0, 4.981, 7.271], [0.996, 1.992, 7.271], [-3.984, 6.973, 7.271], [-2.988, 3.984, 7.271], [-1.992, 0.996, 7.271], [2.988, 5.977, 7.271], [-5.977, 2.988, 7.271], [-0.996, 7.969, 7.271], [0.0, 0.0, 7.0], [-2.988, 8.965, 7.0], [-3.984, 1.992, 7.0], [0.996, 6.973, 7.0], [-5.977, 7.969, 7.0], [-4.981, 4.981, 7.0], [-1.992, 5.977, 7.0], [-0.996, 2.988, 7.0]]}, "structure_after_dft": {"cell_A": [[3.984, 7.969, 0.0], [-7.969, 3.984, 0.0], [0.0, 0.0, 30.229]], "symbols": ["Bi", "I", "Bi", "O", "O", "I", "Bi", "I", "Bi", "O", "O", "I", "Bi", "I", "Bi", "O", "O", "I", "Bi", "I", "Bi", "O", "O", "I", "Bi", "I", "Bi", "O", "O", "I", "Nb", "Nb", "Nb", "Nb", "Nb", "Nb", "Nb", "Nb", "N", "N", "N", "N", "N", "N", "N", "N", "Nb", "Nb", "Nb", "Nb", "Nb", "Nb", "Nb", "Nb", "N", "N", "N", "N", "N", "N", "N", "N", "Nb", "Nb", "Nb", "Nb", "Nb", "Nb", "Nb", "Nb", "N", "N", "N", "N", "N", "N", "N", "N", "Nb", "Nb", "Nb", "Nb", "Nb", "Nb", "Nb", "Nb", "N", "N", "N", "N", "N", "N", "N", "N"], "positions_A": [[-5.007, 9.975, 21.32], [-3.017, 11.962, 23.155], [-3.009, 11.966, 18.901], [-5.003, 11.978, 20.088], [-3.004, 9.971, 20.088], [-5.009, 9.977, 17.06], [-5.009, 13.958, 21.323], [-3.012, 15.956, 23.155], [-3.021, 15.953, 18.901], [-5.003, 15.961, 20.084], [-3.014, 13.959, 20.076], [-4.976, 14.05, 16.95], [-1.021, 5.988, 21.323], [0.975, 7.98, 23.155], [0.971, 7.988, 18.901], [-1.023, 7.982, 20.077], [0.959, 5.994, 20.089], [-1.112, 6.016, 16.952], [-1.023, 9.977, 21.323], [0.97, 11.967, 23.157], [0.97, 11.967, 18.884], [-1.026, 11.957, 20.085], [0.98, 9.971, 20.085], [-0.933, 9.944, 16.955], [-1.02, 13.96, 21.323], [0.965, 15.954, 23.155], [0.968, 15.945, 18.901], [-1.026, 15.941, 20.089], [0.96, 13.962, 20.084], [-1.048, 13.87, 16.954], [0.973, 7.007, 13.688], [1.949, 3.968, 13.688], [-2.973, 8.93, 13.688], [-1.929, 5.961, 13.727], [-1.014, 2.92, 13.727], [0.032, 0.016, 13.688], [-4.968, 5.049, 13.726], [-4.056, 2.007, 13.726], [0.992, 1.991, 14.002], [-6.002, 3.016, 13.977], [-2.992, 3.984, 13.987], [-2.022, 0.973, 13.977], [2.985, 5.976, 13.91], [-3.962, 6.997, 13.978], [-0.999, 7.969, 14.002], [0.017, 4.954, 13.98], [-1.992, 0.996, 11.771], [2.988, 5.977, 11.771], [-5.977, 2.988, 11.771], [-0.996, 7.969, 11.771], [0.0, 4.981, 11.771], [0.996, 1.992, 11.771], [-3.984, 6.973, 11.771], [-2.988, 3.984, 11.771], [1.992, 3.984, 11.537], [-4.981, 4.981, 11.537], [-1.992, 5.977, 11.537], [-0.996, 2.988, 11.537], [0.0, 0.0, 11.537], [-2.988, 8.965, 11.537], [-3.984, 1.992, 11.537], [0.996, 6.973, 11.537], [-0.996, 2.988, 9.239], [0.0, 0.0, 9.239], [-4.981, 4.981, 9.239], [-3.984, 1.992, 9.239], [0.996, 6.973, 9.239], [1.992, 3.984, 9.239], [-2.988, 8.965, 9.239], [-1.992, 5.977, 9.239], [2.988, 5.977, 9.453], [-3.984, 6.973, 9.453], [-0.996, 7.969, 9.453], [0.0, 4.981, 9.453], [0.996, 1.992, 9.453], [-5.977, 2.988, 9.453], [-2.988, 3.984, 9.453], [-1.992, 0.996, 9.453], [0.0, 4.981, 7.318], [0.996, 1.992, 7.318], [-3.984, 6.973, 7.318], [-2.988, 3.984, 7.318], [-1.992, 0.996, 7.318], [2.988, 5.977, 7.318], [-5.977, 2.988, 7.318], [-0.996, 7.969, 7.318], [0.0, 0.0, 6.977], [-2.988, 8.965, 6.977], [-3.984, 1.992, 6.977], [0.996, 6.973, 6.977], [-5.977, 7.969, 6.977], [-4.981, 4.981, 6.977], [-1.992, 5.977, 6.977], [-0.996, 2.988, 6.977]]}}, {"contact_thickness": "5 planes", "contact_strains": [0.0118, 0.0118], "area_A2": 79.38, "weight": 0.5, "values": {"electron_barrier_eV": -0.88, "hole_barrier_eV": 2.823, "work_function_of_slab_underside_eV": 3.278, "vacuum_level_change_on_adding_sheet_eV": 0.705, "rigid_work_of_separation_J_per_m2": 0.693, "spacing_between_outer_planes_A": 3.088}, "largest_force_eV_per_A": 0.069, "structure_from_learned_potential": {"cell_A": [[3.984, 7.969, 0.0], [-7.969, 3.984, 0.0], [0.0, 0.0, 32.417]], "symbols": ["Bi", "I", "Bi", "O", "O", "I", "Bi", "I", "Bi", "O", "O", "I", "Bi", "I", "Bi", "O", "O", "I", "Bi", "I", "Bi", "O", "O", "I", "Bi", "I", "Bi", "O", "O", "I", "Nb", "Nb", "Nb", "Nb", "Nb", "Nb", "Nb", "Nb", "N", "N", "N", "N", "N", "N", "N", "N", "Nb", "Nb", "Nb", "Nb", "Nb", "Nb", "Nb", "Nb", "N", "N", "N", "N", "N", "N", "N", "N", "Nb", "Nb", "Nb", "Nb", "Nb", "Nb", "Nb", "Nb", "N", "N", "N", "N", "N", "N", "N", "N", "Nb", "Nb", "Nb", "Nb", "Nb", "Nb", "Nb", "Nb", "N", "N", "N", "N", "N", "N", "N", "N", "Nb", "Nb", "Nb", "Nb", "Nb", "Nb", "Nb", "Nb", "N", "N", "N", "N", "N", "N", "N", "N"], "positions_A": [[-6.987, 15.945, 23.565], [-4.994, 17.928, 25.415], [-4.996, 17.932, 21.14], [-6.982, 17.942, 22.314], [-4.983, 15.937, 22.312], [-6.986, 15.939, 19.26], [-6.989, 19.934, 23.557], [-4.991, 21.919, 25.416], [-4.995, 21.925, 21.139], [-6.984, 21.926, 22.299], [-4.993, 19.926, 22.295], [-6.948, 20.019, 19.078], [-3.006, 11.959, 23.556], [-1.004, 13.945, 25.415], [-1.006, 13.95, 21.139], [-3.001, 13.948, 22.295], [-1.018, 11.959, 22.312], [-3.102, 11.982, 19.068], [-2.998, 15.946, 23.556], [-1.008, 17.931, 25.417], [-1.011, 17.936, 21.117], [-3.002, 17.927, 22.3], [-1.001, 15.939, 22.298], [-2.899, 15.9, 19.075], [-3.0, 19.926, 23.557], [-1.012, 21.917, 25.416], [-1.015, 21.921, 21.139], [-3.003, 21.909, 22.312], [-1.017, 19.927, 22.296], [-3.034, 19.82, 19.068], [1.004, 7.171, 15.855], [1.798, 3.993, 15.853], [-2.992, 8.755, 15.853], [-1.969, 5.918, 15.81], [-1.026, 2.958, 15.81], [0.208, -0.022, 15.855], [-4.942, 4.992, 15.809], [-3.999, 2.025, 15.81], [1.0, 1.986, 16.004], [-5.929, 2.933, 16.0], [-2.984, 3.975, 15.976], [-1.938, 1.028, 15.998], [2.995, 5.97, 15.976], [-4.029, 6.924, 15.998], [-0.994, 7.962, 16.004], [-0.033, 5.025, 15.998], [-1.992, 0.996, 13.766], [2.988, 5.977, 13.766], [-5.977, 2.988, 13.766], [-0.996, 7.969, 13.766], [0.0, 4.981, 13.766], [0.996, 1.992, 13.766], [-3.984, 6.973, 13.766], [-2.988, 3.984, 13.766], [1.992, 3.984, 13.809], [-4.981, 4.981, 13.809], [-1.992, 5.977, 13.809], [-0.996, 2.988, 13.809], [0.0, 0.0, 13.809], [-2.988, 8.965, 13.809], [-3.984, 1.992, 13.809], [0.996, 6.973, 13.809], [-0.996, 2.988, 11.681], [0.0, 0.0, 11.681], [-4.981, 4.981, 11.681], [-3.984, 1.992, 11.681], [0.996, 6.973, 11.681], [1.992, 3.984, 11.681], [-2.988, 8.965, 11.681], [-1.992, 5.977, 11.681], [2.988, 5.977, 11.475], [-3.984, 6.973, 11.475], [-0.996, 7.969, 11.475], [0.0, 4.981, 11.475], [0.996, 1.992, 11.475], [-5.977, 2.988, 11.475], [-2.988, 3.984, 11.475], [-1.992, 0.996, 11.475], [0.0, 4.981, 9.193], [0.996, 1.992, 9.193], [-3.984, 6.973, 9.193], [-2.988, 3.984, 9.193], [-1.992, 0.996, 9.193], [2.988, 5.977, 9.193], [-5.977, 2.988, 9.193], [-0.996, 7.969, 9.193], [0.0, 0.0, 9.428], [-2.988, 8.965, 9.428], [-3.984, 1.992, 9.428], [0.996, 6.973, 9.428], [-5.977, 7.969, 9.428], [-4.981, 4.981, 9.428], [-1.992, 5.977, 9.428], [-0.996, 2.988, 9.428], [0.996, 6.973, 7.285], [1.992, 3.984, 7.285], [-2.988, 8.965, 7.285], [-1.992, 5.977, 7.285], [-0.996, 2.988, 7.285], [0.0, 0.0, 7.285], [-4.981, 4.981, 7.285], [-3.984, 1.992, 7.285], [0.996, 1.992, 7.0], [-5.977, 2.988, 7.0], [-2.988, 3.984, 7.0], [-1.992, 0.996, 7.0], [-4.981, 9.961, 7.0], [-3.984, 6.973, 7.0], [-0.996, 7.969, 7.0], [0.0, 4.981, 7.0]]}, "structure_after_dft": {"cell_A": [[3.984, 7.969, 0.0], [-7.969, 3.984, 0.0], [0.0, 0.0, 32.417]], "symbols": ["Bi", "I", "Bi", "O", "O", "I", "Bi", "I", "Bi", "O", "O", "I", "Bi", "I", "Bi", "O", "O", "I", "Bi", "I", "Bi", "O", "O", "I", "Bi", "I", "Bi", "O", "O", "I", "Nb", "Nb", "Nb", "Nb", "Nb", "Nb", "Nb", "Nb", "N", "N", "N", "N", "N", "N", "N", "N", "Nb", "Nb", "Nb", "Nb", "Nb", "Nb", "Nb", "Nb", "N", "N", "N", "N", "N", "N", "N", "N", "Nb", "Nb", "Nb", "Nb", "Nb", "Nb", "Nb", "Nb", "N", "N", "N", "N", "N", "N", "N", "N", "Nb", "Nb", "Nb", "Nb", "Nb", "Nb", "Nb", "Nb", "N", "N", "N", "N", "N", "N", "N", "N", "Nb", "Nb", "Nb", "Nb", "Nb", "Nb", "Nb", "Nb", "N", "N", "N", "N", "N", "N", "N", "N"], "positions_A": [[-6.968, 16.094, 23.442], [-4.974, 18.085, 25.272], [-4.974, 18.086, 21.016], [-6.959, 18.099, 22.199], [-4.963, 16.093, 22.194], [-6.953, 16.133, 19.145], [-6.965, 20.083, 23.441], [-4.973, 22.078, 25.273], [-4.981, 22.078, 21.015], [-6.964, 22.082, 22.19], [-4.975, 20.087, 22.183], [-6.964, 20.175, 19.029], [-2.983, 12.113, 23.44], [-0.984, 14.102, 25.27], [-0.982, 14.108, 21.018], [-2.985, 14.102, 22.186], [-0.996, 12.113, 22.199], [-3.059, 12.126, 19.042], [-2.981, 16.101, 23.44], [-0.989, 18.089, 25.271], [-0.987, 18.086, 20.999], [-2.987, 18.084, 22.194], [-0.982, 16.096, 22.195], [-2.898, 16.053, 19.045], [-2.98, 20.079, 23.438], [-0.993, 22.074, 25.271], [-0.992, 22.073, 21.02], [-2.984, 22.066, 22.192], [-0.999, 20.085, 22.193], [-3.034, 20.012, 18.993], [0.95, 7.232, 15.909], [1.777, 4.007, 15.909], [-2.964, 9.086, 15.901], [-1.921, 5.858, 15.862], [-0.932, 3.101, 15.856], [0.172, -0.013, 15.899], [-5.135, 4.897, 15.87], [-3.909, 1.807, 15.869], [0.998, 2.022, 16.09], [-5.845, 2.908, 16.115], [-3.013, 3.956, 15.973], [-1.815, 1.071, 16.032], [3.001, 5.993, 16.026], [-4.031, 6.946, 15.942], [-1.116, 7.918, 16.059], [0.019, 5.13, 16.09], [-1.992, 0.996, 13.793], [2.988, 5.977, 13.793], [-5.977, 2.988, 13.793], [-0.996, 7.969, 13.793], [0.0, 4.981, 13.793], [0.996, 1.992, 13.793], [-3.984, 6.973, 13.793], [-2.988, 3.984, 13.793], [1.992, 3.984, 13.871], [-4.981, 4.981, 13.871], [-1.992, 5.977, 13.871], [-0.996, 2.988, 13.871], [0.0, 0.0, 13.871], [-2.988, 8.965, 13.871], [-3.984, 1.992, 13.871], [0.996, 6.973, 13.871], [-0.996, 2.988, 11.726], [0.0, 0.0, 11.726], [-4.981, 4.981, 11.726], [-3.984, 1.992, 11.726], [0.996, 6.973, 11.726], [1.992, 3.984, 11.726], [-2.988, 8.965, 11.726], [-1.992, 5.977, 11.726], [2.988, 5.977, 11.522], [-3.984, 6.973, 11.522], [-0.996, 7.969, 11.522], [0.0, 4.981, 11.522], [0.996, 1.992, 11.522], [-5.977, 2.988, 11.522], [-2.988, 3.984, 11.522], [-1.992, 0.996, 11.522], [0.0, 4.981, 9.301], [0.996, 1.992, 9.301], [-3.984, 6.973, 9.301], [-2.988, 3.984, 9.301], [-1.992, 0.996, 9.301], [2.988, 5.977, 9.301], [-5.977, 2.988, 9.301], [-0.996, 7.969, 9.301], [0.0, 0.0, 9.488], [-2.988, 8.965, 9.488], [-3.984, 1.992, 9.488], [0.996, 6.973, 9.488], [-5.977, 7.969, 9.488], [-4.981, 4.981, 9.488], [-1.992, 5.977, 9.488], [-0.996, 2.988, 9.488], [0.996, 6.973, 7.366], [1.992, 3.984, 7.366], [-2.988, 8.965, 7.366], [-1.992, 5.977, 7.366], [-0.996, 2.988, 7.366], [0.0, 0.0, 7.366], [-4.981, 4.981, 7.366], [-3.984, 1.992, 7.366], [0.996, 1.992, 7.014], [-5.977, 2.988, 7.014], [-2.988, 3.984, 7.014], [-1.992, 0.996, 7.014], [-4.981, 9.961, 7.014], [-3.984, 6.973, 7.014], [-0.996, 7.969, 7.014], [0.0, 4.981, 7.014]]}}], "notes_on_the_results": {"notes": ["in the first cell, the slab has buckled inside, so that in one of its inner planes, which was built flat, two elements lie 0.21 Å apart in height", "in the second cell, the slab has buckled inside, so that in one of its inner planes, which was built flat, two elements lie 0.20 Å apart in height", "in the slab's own method the sheet's conduction edge lies at −0.73 eV from the Fermi level, so with 0.1 eV of smearing electrons enter that band and hold the Fermi level there; the electron barrier uses HSE06's edge with its spin–orbit shift, which lies at −0.16 eV from that one", "a negative electron barrier means that there is none, and its size is overstated, by up to 0.16 eV, since in the slab's own method, which has no spin–orbit coupling, that band begins to fill so much later", "some of the sheet's atoms lie about a bond's length from the contact's, so mixed states may lie in its gap"]}, "run_times": ["starting structure from the learned potential PET-MAD, 2 runs (94 to 110 atoms): 57 to 94 s each on 16 vCPUs (AMD EPYC).", "r²SCAN+rVV10 relaxation in our DFT code (94 atoms): 660 s on 16 vCPUs (AMD EPYC).", "r²SCAN+rVV10 single point in our DFT code, 2 runs (94 to 110 atoms): 92 to 150 s each on 60 vCPUs (AMD EPYC).", "r²SCAN+rVV10 single points on the whole and its two parts in our DFT code (94 atoms): 362 s on 16 vCPUs (Intel Xeon).", "r²SCAN+rVV10 relaxation in our DFT code (110 atoms): 1,126 s on 60 vCPUs (AMD EPYC).", "r²SCAN+rVV10 single points on the whole and its two parts in our DFT code (110 atoms): 154 s on 60 vCPUs (AMD EPYC).", "HSE06 run on the free sheet of BiOI for its spin–orbit shifts, without the coupling, started from r²SCAN, in our DFT code (6 atoms): 30 s on 16 vCPUs (Intel Xeon).", "HSE06 run on the free sheet of BiOI for its spin–orbit shifts, with the coupling, started from r²SCAN, in our DFT code (6 atoms): 369 s on 16 vCPUs (Intel Xeon)."]}